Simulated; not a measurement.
{"formula": "La5C2Br9", "space_group": "Pnma", "property": "band gap", "method": {"name": "HSE06, without phonons or spin–orbit coupling, but for the values that name the coupling", "program": "dft", "known_error": "In our tests on 150 semiconductors to which it gave 1 to 4 eV, HSE06 missed the measured gap by 0.3 eV on average, and was up to about 1 eV too narrow in ionic ones."}, "notes": ["HSE06's band edges were sought on its k-mesh, at points where the ground state's bands lie at or near their edges, and where its own levels pointed to a narrower gap. So a place that symmetry doesn't fix is usually taken from those bands, and is only rough.", "Coordinates of k are in the reciprocal axes of the conventional cell."], "values": {"band_gap_eV": 2.48, "gap_type": "indirect", "valence_top_at": "near k = (0, 0.33, 0)", "conduction_bottom_at": "zone-boundary point k = (0, 0.5, 0.5)", "least_direct_gap_eV": 2.52, "least_direct_gap_at": "near k = (0, 0.33, 0)", "band_gap_with_spin_orbit_eV": 2.48}, "structure": {"cell": {"a": 11.305, "b": 9.923, "c": 16.468}, "sites": [["La", "4c", 0.0341, 0.25, 0.0656], ["La", "4c", 0.0716, 0.25, 0.8381], ["La", "4c", 0.3627, 0.25, 0.1531], ["La", "8d", 0.1879, 0.5471, 0.4507], ["C", "4c", 0.1803, 0.25, 0.9564], ["C", "4c", 0.2536, 0.25, 0.03], ["Br", "4c", 0.1082, 0.25, 0.4436], ["Br", "4c", 0.1242, 0.25, 0.2327], ["Br", "4c", 0.3404, 0.25, 0.7881], ["Br", "8d", 0.0701, 0.0376, 0.6153], ["Br", "8d", 0.1145, 0.5717, 0.0626], ["Br", "8d", 0.1368, 0.5545, 0.8242]], "relaxed_in": "r²SCAN+rVV10", "starting_structure": "a measured one from the Crystallography Open Database"}, "ground_state": {"method": "r²SCAN+rVV10", "program": "dft", "energy_above_hull_meV_per_atom": 0, "band_gap_eV": 1.95, "magnetic_order": "none"}, "notes_on_the_results": {"notes": ["At their nearest, the two edges' k-points lie 0.22 Å⁻¹ apart.", "Spin–orbit coupling doesn't change the gap in r²SCAN on this structure, and so is taken not to change HSE06's."]}, "run_times": {"this_property": ["HSE06 single point with band energies (64 atoms, 4 k-points, bands at 3 k-points): 1.7 min on 32 vCPUs (Intel Xeon).", "r²SCAN single point, 2 runs (64 atoms): 15 s (8 k-points) and 29 s (24 k-points) on 16 vCPUs (AMD EPYC).", "r²SCAN single point with band energies, 2 runs (64 atoms, 8 k-points): 46 s (bands at 13 k-points) and 80 s (bands at 33 k-points) on 16 vCPUs.", "r²SCAN+SOC single point with band energies (64 atoms, 8 k-points, with a search for the band edges over many further k-points): 2.6 min on 16 vCPUs (AMD EPYC).", "Together these used 2.4 vCPU-hours.", "Of these, the runs added for a study of the band edges with spin–orbit coupling (methods run: r²SCAN, r²SCAN+SOC) used 87 vCPU-minutes.", "A calculation may also rest on runs that weren't added for it."]}}